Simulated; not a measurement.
{"material": "amorphous SiO₂/largely crystalline HfO₂ with an oxide layer of 75% Ca and 25% Zr", "family": "dipole layers between amorphous silica and largely crystalline hafnia", "design": {"dopant": "Ca", "codopant": "Zr", "share": 25}, "added_cations_1e14_per_cm2": {"Ca": 5.44, "Zr": 1.81}, "method": "Learned potentials made this structure. NEP89 quenched the two films, and PET-MAD relaxed them, and then, with every mass set to 25 u, melted the middle of the stack at 5000 K, held it at 3200 K for 4.5 ps, cooled it to 1400 K in 9 ps and then to 100 K, and relaxed it. r²SCAN at 500 eV (PAW, Γ point, dipole correction) then relaxed it for up to 12 steps, towards 0.12 eV/Å. Atoms tagged 0 stayed where the potentials put them, and those tagged 2 moved as one body. The undoped stacks' and crystalline oxides' values were calculated beforehand in the DFT code, with the same PAW files. A threshold shift is the vacuum step of a blank, which is the same stack with a layer of HfO₂, less this stack's.", "check_against_measurements": "This method missed its check: for six elements, differences between mean shifts were 0.32 V off, where 0.25 was allowed and predicting no change gives 0.44. That supports a large change's direction, and not its size. The other quantities are unchecked. No measured shift was compared for Ca. No measured shift was compared for Zr.", "limits": "There is no silicon channel, gate metal or fixed charge, and the layer was put at the interface by hand. The potentials have no explicit long-range electrostatics. PET-MAD's energies favour large dipoles more than r²SCAN's do, so it probably exaggerates differences between layers. The slab's free faces can set its gap. The melt's height is fixed by an assumed volume for each oxide, which the added thickness mostly repeats.", "note": "This is one small glass. Its step scatters from glass to glass by 0.6 to 1.2 V, depending on the layer, so only the mean of many is a prediction. A state's shares are as the DFT code divides it among the atoms, and another division would give other shares.", "zero_of_the_shifts": "The blank only adds HfO₂ to HfO₂, which should shift nothing, yet its vacuum step lies 0.26 ± 0.05 V from that of the stack with no layer, for an unknown cause. So the zero of these shifts is unsure by about that much, and those from the blank were mostly more negative than the measured ones.", "threshold_shift_of_all_cells_V": {"mean": -0.646, "standard_error": 0.07, "cells": 127, "mean_from_the_stack_with_no_layer": -0.382}, "r2SCAN": {"vacuum_step_hafnia_less_silica_eV": -1.204, "slab_gap_eV": 3.947, "highest_filled_state_shares": {"O": 0.94, "Si": 0.01, "Hf": 0.02, "Ca": 0.01, "Zr": 0.03}, "lowest_empty_state_shares": {"O": 0.39, "Si": 0.0, "Hf": 0.61, "Ca": 0.0, "Zr": 0.0}, "threshold_shift_V": 0.238, "largest_force_left_eV_per_angstrom": 0.096, "dopants": {"Ca": {"effective_coordination_number": 4.68, "oxygen_bond_angstrom": 2.343, "share_of_its_oxygens_on_Si": 0.7, "share_of_its_oxygens_on_Hf": 0.3}, "Zr": {"effective_coordination_number": 4.21, "oxygen_bond_angstrom": 2.034, "share_of_its_oxygens_on_Si": 0.33, "share_of_its_oxygens_on_Hf": 0.56}}, "Si_O_Si_bridges": 42, "oxygens_on_one_Si": 12, "O_O_bonds": 0}, "HSE06_on_that_structure": {"vacuum_step_hafnia_less_silica_eV": -1.331, "slab_gap_eV": 4.947}, "structure_from_the_learned_potentials": {"cell_angstrom": [10.5, 10.5, 29.0], "elements": "O Si Si Si O O O Si O O O O O O O Si O O Si Si O O Si O O Si O O Si O Si O Si O Si O O O Si O O O O O Si Si O O O Si O O O O Si O O Si O O O O O Si O Si O Si Si Si O O O O Hf O O O Hf Hf O Hf O Hf Hf O O Hf O O O O Hf O O O O Hf Hf O O O Hf O O Hf O O O O Hf O Hf Hf O O Hf Hf Hf O O O O O O O O O Hf O O Hf Hf Hf Hf O O O O Hf O O O O Ca Zr O O O Ca Ca Ca Zr O O O O Ca Ca O O O", "tags": "000101011001010100111011011100010111100000010000100101010111101011000101121212111112222212121112122222221121222112121211212212111121221211222111111111111111111111", "positions_angstrom": [[7.743, 0.365, 5.706], [9.655, 6.299, 8.325], [7.18, 1.645, 6.581], [8.514, 5.423, 10.675], [1.966, 5.513, 5.908], [2.435, 3.393, 9.793], [10.245, 7.582, 7.54], [2.737, 5.125, 12.831], [2.493, 0.833, 10.778], [6.762, 8.245, 5.511], [7.498, 1.3, 8.159], [4.791, 10.081, 14.75], [8.402, 5.485, 7.674], [6.671, 8.532, 12.745], [0.429, 5.288, 8.246], [7.541, 1.947, 12.764], [3.124, 0.401, 6.932], [3.268, 7.054, 7.67], [0.2, 9.32, 12.454], [1.486, 7.102, 14.504], [4.39, 6.404, 9.803], [9.973, 4.476, 5.954], [2.446, 9.71, 10.52], [2.026, 3.94, 13.709], [5.882, 6.712, 7.499], [9.401, 3.204, 10.99], [7.108, 5.951, 11.023], [7.218, 9.93, 10.288], [1.796, 0.036, 7.802], [5.55, 1.588, 6.382], [4.544, 6.226, 8.257], [10.481, 3.422, 15.376], [3.195, 3.532, 8.349], [9.418, 6.59, 9.891], [1.252, 4.322, 15.084], [0.514, 5.81, 14.781], [0.997, 2.457, 18.17], [1.057, 1.199, 8.697], [6.973, 10.341, 8.708], [4.412, 6.795, 5.372], [4.245, 4.676, 7.874], [9.366, 8.758, 5.52], [4.045, 2.17, 8.457], [2.915, 6.418, 13.968], [7.913, 9.271, 6.1], [8.308, 4.665, 6.277], [7.144, 5.593, 5.473], [2.264, 9.379, 8.848], [0.74, 8.09, 13.468], [2.872, 6.86, 6.092], [5.365, 10.351, 8.35], [3.533, 8.734, 11.1], [7.734, 9.245, 7.749], [4.29, 4.714, 12.506], [6.051, 6.814, 5.887], [1.921, 5.684, 11.633], [7.751, 3.126, 6.251], [7.571, 9.562, 11.865], [2.29, 4.447, 16.311], [0.978, 9.106, 11.024], [7.211, 0.352, 12.874], [1.903, 3.441, 7.337], [0.32, 2.488, 10.887], [0.908, 4.65, 6.814], [9.286, 4.578, 11.977], [5.464, 4.098, 13.518], [0.64, 10.018, 6.831], [0.274, 8.526, 6.34], [4.538, 0.976, 7.5], [1.6, 1.994, 10.044], [1.712, 7.989, 5.702], [8.309, 2.077, 11.355], [5.74, 5.538, 17.762], [2.106, 5.823, 21.807], [9.933, 2.283, 19.503], [10.08, 2.328, 21.6], [8.661, 0.561, 19.72], [2.107, 9.324, 21.81], [4.801, 2.317, 19.546], [4.7, 5.649, 19.461], [5.982, 2.275, 17.9], [9.65, 5.89, 19.498], [7.376, 0.49, 15.95], [3.573, 9.322, 23.207], [6.237, 0.579, 22.105], [7.352, 2.33, 21.808], [4.825, 5.828, 21.623], [6.237, 7.577, 22.106], [8.313, 9.235, 17.924], [4.868, 0.576, 23.58], [9.117, 9.138, 12.064], [7.683, 4.079, 23.624], [9.715, 9.285, 19.525], [6.004, 4.077, 19.976], [8.522, 2.381, 13.931], [7.35, 9.329, 21.81], [0.472, 9.295, 17.952], [3.573, 2.322, 23.207], [8.83, 2.327, 23.188], [10.122, 7.578, 23.555], [7.682, 0.58, 23.623], [10.078, 5.827, 21.6], [3.572, 5.822, 23.205], [4.824, 9.328, 21.624], [0.662, 7.568, 19.912], [1.722, 0.513, 17.947], [2.425, 7.572, 23.623], [0.697, 0.545, 19.94], [2.425, 4.072, 23.623], [4.868, 7.574, 23.58], [0.993, 0.573, 22.088], [3.532, 3.849, 19.247], [1.609, 7.626, 17.956], [0.993, 4.072, 22.085], [3.011, 6.213, 18.546], [2.424, 0.572, 23.628], [7.359, 4.068, 17.915], [8.83, 5.826, 23.188], [1.832, 4.342, 18.271], [0.695, 4.176, 20.005], [10.123, 4.074, 23.556], [0.254, 0.697, 16.253], [10.12, 0.577, 23.556], [4.868, 4.076, 23.581], [5.628, 7.551, 19.704], [4.826, 2.329, 21.624], [6.003, 0.598, 19.979], [4.794, 3.665, 14.912], [4.552, 9.554, 19.469], [2.975, 0.9, 16.539], [2.108, 2.321, 21.809], [7.067, 7.645, 18.028], [0.992, 7.574, 22.085], [8.829, 9.327, 23.188], [7.294, 0.497, 18.161], [7.352, 5.828, 21.808], [3.471, 0.852, 19.298], [8.231, 5.974, 17.917], [7.683, 7.577, 23.622], [6.237, 4.078, 22.106], [10.078, 9.327, 21.6], [2.962, 9.009, 18.466], [8.68, 2.088, 17.804], [8.732, 4.012, 19.474], [5.294, 6.936, 11.719], [6.505, 9.418, 14.781], [1.852, 7.883, 15.88], [8.53, 7.594, 19.792], [5.787, 9.548, 17.951], [8.643, 4.815, 14.289], [4.946, 5.882, 15.639], [1.954, 10.326, 14.847], [9.247, 1.87, 15.806], [8.802, 4.053, 9.742], [6.399, 5.377, 13.852], [0.462, 5.859, 17.933], [6.537, 7.772, 16.018], [4.925, 1.649, 15.832], [2.152, 6.995, 9.985], [7.858, 3.781, 16.102], [0.553, 0.154, 13.205], [6.175, 2.816, 12.79]]}, "structure_after_r2SCAN": {"cell_angstrom": [10.5, 10.5, 29.0], "elements": "O Si Si Si O O O Si O O O O O O O Si O O Si Si O O Si O O Si O O Si O Si O Si O Si O O O Si O O O O O Si Si O O O Si O O O O Si O O Si O O O O O Si O Si O Si Si Si O O O O Hf O O O Hf Hf O Hf O Hf Hf O O Hf O O O O Hf O O O O Hf Hf O O O Hf O O Hf O O O O Hf O Hf Hf O O Hf Hf Hf O O O O O O O O O Hf O O Hf Hf Hf Hf O O O O Hf O O O O Ca Zr O O O Ca Ca Ca Zr O O O O Ca Ca O O O", "tags": "000101011001010100111011011100010111100000010000100101010111101011000101121212111112222212121112122222221121222112121211212212111121221211222111111111111111111111", "positions_angstrom": [[7.743, 0.365, 5.706], [9.655, 6.299, 8.325], [7.18, 1.645, 6.581], [8.501, 5.524, 10.7], [1.966, 5.513, 5.908], [2.413, 3.404, 9.788], [10.245, 7.582, 7.54], [2.358, 5.296, 12.74], [2.427, 0.879, 10.793], [6.762, 8.245, 5.511], [7.498, 1.3, 8.159], [4.294, 10.335, 14.592], [8.402, 5.485, 7.674], [6.424, 8.714, 12.761], [0.429, 5.288, 8.246], [7.204, 2.146, 12.649], [3.124, 0.401, 6.932], [3.268, 7.054, 7.67], [-0.011, 9.567, 12.342], [1.174, 7.323, 14.417], [4.375, 6.429, 9.799], [9.973, 4.476, 5.954], [2.314, 9.759, 10.531], [1.61, 4.14, 13.631], [5.882, 6.712, 7.499], [9.295, 3.27, 10.98], [7.154, 6.144, 11.14], [7.112, 9.985, 10.29], [1.796, 0.036, 7.802], [5.55, 1.588, 6.382], [4.544, 6.226, 8.257], [9.978, 3.733, 15.265], [3.195, 3.532, 8.349], [9.412, 6.64, 9.874], [0.788, 4.572, 14.963], [0.124, 6.082, 14.612], [0.373, 2.762, 18.052], [1.057, 1.199, 8.697], [6.973, 10.341, 8.708], [4.412, 6.795, 5.372], [4.245, 4.676, 7.874], [9.366, 8.758, 5.52], [4.045, 2.17, 8.457], [2.573, 6.578, 13.896], [7.913, 9.271, 6.1], [8.308, 4.665, 6.277], [7.144, 5.593, 5.473], [2.264, 9.379, 8.848], [0.559, 8.412, 13.413], [2.872, 6.86, 6.092], [5.365, 10.351, 8.35], [3.33, 8.736, 11.158], [7.734, 9.245, 7.749], [3.883, 4.834, 12.377], [6.051, 6.814, 5.887], [1.55, 5.859, 11.54], [7.751, 3.126, 6.251], [7.359, 9.713, 11.89], [1.78, 4.698, 16.228], [0.774, 9.286, 10.932], [6.91, 0.544, 12.804], [1.903, 3.441, 7.337], [0.199, 2.535, 10.791], [0.908, 4.65, 6.814], [9.235, 4.632, 11.98], [5.078, 4.246, 13.365], [0.64, 10.018, 6.831], [0.274, 8.526, 6.34], [4.538, 0.976, 7.5], [1.537, 2.031, 10.038], [1.712, 7.989, 5.702], [8.146, 2.193, 11.34], [5.114, 5.83, 17.645], [1.42, 6.14, 21.693], [9.309, 2.597, 19.392], [9.393, 2.644, 21.486], [8.03, 0.873, 19.621], [1.421, 9.64, 21.696], [4.174, 2.629, 19.426], [4.074, 5.952, 19.343], [5.374, 2.596, 17.783], [9.017, 6.205, 19.371], [6.8, 0.808, 15.854], [2.886, 9.639, 23.093], [5.551, 0.896, 21.991], [6.666, 2.647, 21.694], [4.138, 6.145, 21.509], [5.551, 7.894, 21.992], [7.699, 9.559, 17.811], [4.181, 0.893, 23.466], [8.9, 9.304, 12.095], [6.997, 4.396, 23.51], [9.099, 9.599, 19.396], [5.359, 4.385, 19.874], [8.055, 2.662, 13.879], [6.663, 9.646, 21.696], [-0.142, 9.579, 17.805], [2.886, 2.638, 23.093], [8.143, 2.644, 23.074], [9.436, 7.894, 23.441], [6.995, 0.897, 23.509], [9.392, 6.143, 21.486], [2.885, 6.139, 23.091], [4.138, 9.644, 21.51], [0.009, 7.878, 19.796], [1.109, 0.811, 17.813], [1.738, 7.888, 23.51], [0.057, 0.846, 19.815], [1.738, 4.389, 23.509], [4.182, 7.89, 23.466], [0.307, 0.889, 21.974], [2.91, 4.15, 19.11], [1.007, 7.921, 17.854], [0.306, 4.389, 21.971], [2.353, 6.511, 18.517], [1.738, 0.889, 23.514], [6.754, 4.375, 17.79], [8.143, 6.143, 23.074], [1.208, 4.652, 18.164], [0.048, 4.49, 19.884], [9.437, 4.391, 23.442], [-0.289, 0.991, 16.11], [9.434, 0.894, 23.442], [4.182, 4.393, 23.467], [4.997, 7.863, 19.598], [4.139, 2.646, 21.51], [5.368, 0.918, 19.867], [4.423, 3.836, 14.766], [3.928, 9.872, 19.351], [2.427, 1.143, 16.452], [1.421, 2.638, 21.695], [6.459, 7.968, 17.945], [0.306, 7.89, 21.971], [8.142, 9.644, 23.074], [6.681, 0.815, 18.069], [6.665, 6.144, 21.694], [2.848, 1.168, 19.176], [7.603, 6.291, 17.822], [6.996, 7.894, 23.508], [5.551, 4.395, 21.992], [9.392, 9.644, 21.486], [2.333, 9.312, 18.389], [8.065, 2.397, 17.709], [8.097, 4.322, 19.358], [5.225, 7.016, 11.727], [6.029, 9.708, 14.698], [1.477, 8.072, 15.821], [7.889, 7.92, 19.672], [5.166, 9.866, 17.833], [8.221, 5.08, 14.15], [4.532, 6.108, 15.468], [1.569, 10.521, 14.732], [8.721, 2.193, 15.75], [8.681, 4.148, 9.755], [5.969, 5.57, 13.664], [-0.164, 6.165, 17.798], [5.988, 8.056, 15.915], [4.39, 1.866, 15.738], [2.13, 7.058, 9.891], [7.352, 4.15, 16.003], [0.317, 0.443, 13.016], [5.835, 3.016, 12.572]]}, "run_times": ["melt and quench of 2 cells with the learned potential PET-MAD, 64 runs (162 atoms): 1,955 to 5,903 s each on 4 vCPUs (AMD EPYC, Intel Xeon).", "r²SCAN relaxation, 127 runs (162 atoms): 81 to 926 s each on 16 vCPUs (AMD EPYC, Intel Xeon).", "HSE06 single point, 4 runs (162 atoms): 489 to 983 s each on 16 vCPUs (AMD EPYC, Intel Xeon)."]}